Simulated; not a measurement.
{"formula": "Ni2Mo3O8", "space_group": "P6_3mc", "property": "electronic permittivity and Born charges", "method": {"name": "HSE06 perturbation theory, with the ions held, on the structure from r²SCAN+U (U = 2.4 eV on Ni and 2.7 eV on Mo), in its magnetic order and averaged over that order's domains", "program": "dft", "known_error": "In our tests of HSE06 on 15 magnetic insulators, beside four in which it gave no value or didn't finish, the electronic permittivity was typically 6% from the measured one, and no crystal's mean error was much over 10%, except in two compounds of Eu, whose values were 20 and 51% too high."}, "notes": ["The indices and the reflectance, at normal incidence, hold well below the gap and above the vibrations, and the polarisability is by Clausius and Mossotti's relation. A single permittivity is a mean over directions, and the single index and the reflectance follow from the mean electronic permittivity. The principal indices are listed lowest first, and the birefringence is their spread.", "Tensors have x along a and y in the plane of a and b, and a Born tensor is that of the atom at its site's listed position, with a row for each direction of the field. An element's sites are numbered in the structure's order.", "The structure's stability wasn't tested in HSE06.", "The remaining notes are on the crystal's structure and ground state.", "In our tests on oxides of divalent Mn or Ni, the gap in r²SCAN with a U was mostly too narrow, by up to 1.8 eV.", "r²SCAN+U can choose the wrong magnetic order, or give one to a crystal that really has none.", "A U works against bonds between atoms of Mo or W, and favours moments in their place: in our tests with r²SCAN, it removed the pairs of MoO₂'s measured structure, and took the real La₂Mo₂O₇ from 9 to 67 meV per atom above the hull. This crystal has such bonds, so its energy above the hull is probably too high."], "caution": "Some of these results are doubtful; see the notes after them.", "values": {"electronic_permittivity": 5.93, "refractive_index": 2.43, "principal_refractive_indices": [2.117, 2.579, 2.579], "birefringence": 0.462, "reflectance_below_the_gap": 0.174, "electronic_polarisability_Å3_per_formula_unit": 21.1, "electronic_permittivity_tensor": [[6.65, 0, 0], [0, 6.65, 0], [0, 0, 4.48]], "born_charges_e": [{"site": "Ni1", "mean": 2.29, "tensor": [[2.02, 0, 0], [0, 2.02, 0], [0, 0, 2.84]]}, {"site": "Ni2", "mean": 2.47, "tensor": [[2.12, 0, 0], [0, 2.12, 0], [0, 0, 3.18]]}, {"site": "Mo", "mean": 3.46, "tensor": [[4.25, -0.49, -1.12], [-0.49, 3.68, 0.65], [-0.87, 0.5, 2.46]]}, {"site": "O1", "mean": -0.63, "tensor": [[-0.35, 0, 0], [0, -0.35, 0], [0, 0, -1.2]]}, {"site": "O2", "mean": -2.71, "tensor": [[-3.07, 0, 0], [0, -3.07, 0], [0, 0, -2.0]]}, {"site": "O3", "mean": -1.42, "tensor": [[-1.62, 0.37, -0.84], [0.37, -1.2, 0.48], [-0.58, 0.33, -1.44]]}, {"site": "O4", "mean": -2.52, "tensor": [[-2.3, -0.87, -0.05], [-0.87, -3.3, 0.03], [0.13, -0.07, -1.96]]}]}, "structure": {"cell": {"a": 5.745, "c": 9.937}, "sites": [["Ni", "2b", "1/3", "2/3", 0], ["Ni", "2b", "1/3", "2/3", 0.4379], ["Mo", "6c", 0.1456, 0.8544, 0.7007], ["O", "2a", 0, 0, 0.0584], ["O", "2b", "1/3", "2/3", 0.8027], ["O", "6c", 0.1691, 0.8309, 0.3165], ["O", "6c", 0.4886, 0.5114, 0.5843]], "relaxed_in": "r²SCAN+U (U = 2.4 eV on Ni and 2.7 eV on Mo)", "starting_structure": "a calculated one from the Materials Cloud three-dimensional crystals database, as copied in the data set Massive Atomic Diversity"}, "ground_state": {"method": "r²SCAN+U", "program": "dft", "energy_above_hull_meV_per_atom": 127, "magnetic_order": "antiferromagnetic"}, "notes_on_the_results": {"notes": ["The field's k-mesh was a little too coarse. So HSE06's response is corrected by half of the change that PBEsol+U shows from that mesh to a converged one, since HSE06's electronic permittivity changed by about that share in our tests. Uncorrected, the mean electronic permittivity is 5.92."]}, "run_times": {"this_property": ["HSE06 single point (52 atoms, 12 k-points, spin-polarised): 38 min on 16 vCPUs (AMD EPYC).", "HSE06 DFPT permittivity and Born charges with their ground state (52 atoms, 12 k-points, spin-polarised): 3.2 h on 32 vCPUs (AMD EPYC).", "PBEsol+U single point (52 atoms, 16 k-points, spin-polarised): 3.1 min on 4 vCPUs (AMD EPYC).", "PBEsol+U single point (52 atoms, 72 k-points, spin-polarised): 5.3 min on 16 vCPUs (AMD EPYC).", "PBEsol+U single point with band energies, 3 runs (52 atoms, 72 k-points, spin-polarised): from 6.0 min (bands at 33 k-points) to 10 min (bands at 55 k-points) on 16 vCPUs (AMD EPYC), summing to 24 min.", "PBEsol+U DFPT permittivity and Born charges with their ground state (52 atoms, 12 k-points, spin-polarised): 24 min on 16 vCPUs (AMD EPYC).", "PBEsol+U DFPT permittivity and Born charges with their ground state (52 atoms, 24 k-points, 96-point k-mesh for the field's response in a reduced basis, spin-polarised): 15 min on 32 vCPUs (AMD EPYC).", "Together these used 134 vCPU-hours."]}}